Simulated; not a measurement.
{"step": "NH3* + O* → NH2* + OH*", "covered_by": "O*, 6 in the cell, or 5.9 a nm²", "face": "Ru(0001)", "about": "Part of a network of reactions for the thermal atomic layer deposition of Ru on itself. The slab was cut from the crystal at rev-vdW-DF2's lattice (a = 2.711, c = 4.276 Å), and is 6.4 Å thick, with its lowest 50% of atoms held. In rev-vdW-DF2's tests of this slab with Cl, CO and an adatom, a finer k-mesh than the energies' moved an energy of adsorption by up to 0.01 eV (0.5%), a wider cell (where the site was the same) by 0.01 eV (0.6%), and more held layers by 0.07 eV (3.3%), where the percentages are of those energies' mean size.", "method": "Plane-wave PAW DFT in our DFT code. rev-vdW-DF2 made the structures and vibrations, from starts that learned potentials proposed, and r²SCAN+rVV10, optB88-vdW and RPBE are single points on those structures. optB88-vdW is close kin to rev-vdW-DF2, so their agreement shows little. RPBE has no dispersion, so it binds large fragments too weakly, to the slab and to each other. A star marks what is adsorbed. Energies are electronic, with no zero-point energy unless they say so. PET-MAD ran with D3 dispersion. The slab is Ru64, with its lowest 32 atoms held, in a cell of 1.02 nm² by 22.5 Å, with a dipole correction. Its k-mesh is 2×2 shifted for structures and 3×3 shifted for energies, which are extrapolated from a Gaussian smearing of 0.2 eV. Each energy had a search for lower electronic states. rev-vdW-DF2's also tested for a magnet, and the other methods have spin only where it found one. In a bond or a structure the slab's atoms are marked (s) and the layer's (l), and z is from the slab's highest atom under the layer alone. Atoms count as bonded within 1.22 times the sum of their covalent radii plus 0.1 Å, and hollows of different stacking aren't told apart. Wavenumbers are with the slab held still, so by the reduced mass the stretch of a bond to one of its atoms is too low, by up to about half where that atom is much the lighter. The layer is held still too, so the stretch of a heavy atom's bond to one of its light atoms can be several times too low. The layer's copies are spectators, and whatever the equation names is added to them. Every structure has that same count, which stay whole on the slab but are arranged anew, and its energy is taken against the layer alone, as its own search arranged it, which needn't be the lowest way. What is added can squeeze the spectators into the rest of a small cell, which can cost more than on a wide face at this coverage. Only a metal atom that is added, bare or in a complex, may bond to spectators, and not if one of its ligands is their like. Any other bond to one counts as another species, and so as another step. Whether such a layer would form, or last at a process's temperature, isn't tested here. Each reactant and product is at its lowest found, in a cell of its own with the whole layer.", "the_layer_alone_in_rev-vdW-DF2": {"copies_by_their_bonds": {"O to 3 Ru": 6}}, "search": "The learned potential PET-MAD began 18 scans and 40 guesses with the bonds half made, tried tops in 80 further arrangements of the spectators, and refined the lowest. DFT tried 4 of its lowest paths, and a lower one may exist. Moves between sites, of the spectators too, are taken to be faster than the step.", "known_errors": ["Against 15 barriers of small molecules on Ru, Rh, Ir and NiAl, derived from measurements (three are those of functionals that match molecular beams, one of them RPBE), the mean absolute error was 0.41 eV (46% of the mean size) in rev-vdW-DF2, 0.50 (55%) in r²SCAN+rVV10, 0.35 (39%) in optB88-vdW and 0.16 (18%) in RPBE. On average rev-vdW-DF2 put the 7 from the gas 0.56 eV (77%) too low, the 5 splittings on the surface 0.29 eV (31%) too low and the 3 recombinations 0.28 eV (22%) too high. In rev-vdW-DF2, 29 differences between them of over 0.2 eV (0.87 on average) were 58% off, and 86% had the right sign. So rev-vdW-DF2 missed our pass mark (0.2 eV and 25%, with differences under 50% off and 85% right in sign). RPBE met it. Trends between faces are barely tested. No measured case had a halogen, a precursor or a large ligand, or was on Mo or a silicide.", "That check is of clean faces. Among spectators only two values were checked, water's binding among O on Ru and CO's barrier to burning among O on Rh (with 0.44 of a layer, against the measured 0.5), and the mean absolute error was 0.18 eV (20% of the mean size) in rev-vdW-DF2, 0.33 (37%) in r²SCAN+rVV10, 0.18 (21%) in optB88-vdW and 0.27 (30%) in RPBE. These are too few for a pass.", "A lower arrangement may exist. A fragment that is no step's reactant has seldom had such a start.", "Of 161 random states and tops on covered faces, a search twice as long from another seed found one lower by over 0.1 eV for 29 (18%), by 1.12 eV at most, and only a higher one for 25. It found one for 1 of the 2 that had none.", "In 14 random cases with no spin in the narrower cells, VASP's r²SCAN+rVV10 gave the saddles' heights over their two ends within 0.008 eV of this program's on average (1.0% of their mean size), and 0.04 eV at worst."], "outcome": "The top is a saddle that was converged on DFT's forces, with a negative curvature along its mode. DFT relaxations from its two sides gave the structures before and after it. Those could stop at 0.05 eV/Å, so either may be a shelf and no true minimum.", "top_above_the_reactants_eV": {"covered": {"rev-vdW-DF2": 1.26, "r²SCAN+rVV10": 1.27, "optB88-vdW": 1.27, "RPBE": 1.31, "range": "0.05 eV, 4% of their mean size (0.01 eV without RPBE)"}, "clean": {"rev-vdW-DF2": 1.15, "r²SCAN+rVV10": 1.22, "optB88-vdW": 1.14, "RPBE": 1.13}}, "top_above_the_products_eV": {"covered": {"rev-vdW-DF2": 0.41, "r²SCAN+rVV10": 0.28, "optB88-vdW": 0.37, "RPBE": 0.42, "range": "0.14 eV, 38% of their mean size (0.13 eV without RPBE)"}, "clean": {"rev-vdW-DF2": 0.6, "r²SCAN+rVV10": 0.65, "optB88-vdW": 0.56, "RPBE": 0.47}}, "reaction_energy_eV": {"covered": {"rev-vdW-DF2": 0.86, "r²SCAN+rVV10": 0.99, "optB88-vdW": 0.91, "RPBE": 0.89, "range": "0.13 eV, 14% of their mean size (0.13 eV without RPBE)", "signs": "agree"}, "clean": {"rev-vdW-DF2": 0.55, "r²SCAN+rVV10": 0.57, "optB88-vdW": 0.58, "RPBE": 0.66}}, "rise_of_the_top_from_the_clean_face_eV": {"rev-vdW-DF2": 0.42, "r²SCAN+rVV10": 0.4, "optB88-vdW": 0.44, "RPBE": 0.56, "range": "0.16 eV, 35% of their mean size (0.04 eV without RPBE)", "signs": "agree"}, "rates": {"about": "By transition-state theory, at kT/h over the highest in free energy of the top and the two sides, with no tunnelling, diffusion or count of equivalent paths. Where two fragments meet, a constant is per site, and is to be multiplied by both coverages. The adsorbate's atoms vibrate harmonically on a rigid slab, with imaginary modes and those under 50 cm⁻¹ raised to that, which understates the entropy of what is loosely bound. They leave out the layer's own vibrations and the entropy of its arrangements.", "°C": [200, 300, 400], "forward": {"rev-vdW-DF2_zero_point_change_to_the_top_eV": -0.1, "rev-vdW-DF2_prefactor_over_the_top_at_300_°C_per_s": "6.5e+12", "log10_rate_constant_per_s": {"rev-vdW-DF2": [0.3, 2.5, 4.1], "r²SCAN+rVV10": [0.2, 2.5, 4.1], "optB88-vdW": [0.2, 2.5, 4.1], "RPBE": [-0.1, 2.2, 3.8], "range": [0.4, 0.3, 0.3], "range_without_RPBE": [0.1, 0.0, 0.0]}}, "backward": {"rev-vdW-DF2_zero_point_change_to_the_top_eV": -0.02, "rev-vdW-DF2_prefactor_over_the_top_at_300_°C_per_s": "6.7e+12", "log10_rate_constant_per_s": {"rev-vdW-DF2": [8.7, 9.4, 9.9], "r²SCAN+rVV10": [10.0, 10.5, 10.9], "optB88-vdW": [9.1, 9.8, 10.3], "RPBE": [8.5, 9.3, 9.8], "range": [1.5, 1.2, 1.1], "range_without_RPBE": [1.3, 1.1, 1.0]}}}, "in_rev-vdW-DF2": {"apart": {"NH3*": "N to 1 Ru", "O*": "O to 3 Ru", "NH2*": "N to 2 Ru", "OH*": "O to 3 Ru"}, "along_the_path": {"before": {"eV_against_the_top_on_the_structures_mesh": -1.19, "parting_N1–H2_Å": 1.03, "forming_H2–O5_Å": 2.18, "bonded": "N to 1 Ru; O to 3 Ru"}, "top": {"eV_against_the_top_on_the_structures_mesh": 0.0, "parting_N1–H2_Å": 2.28, "forming_H2–O5_Å": 0.99, "bonded": "N to 1 Ru; O to 2 Ru"}, "after": {"eV_against_the_top_on_the_structures_mesh": -0.24, "parting_N1–H2_Å": 4.1, "forming_H2–O5_Å": 0.98, "bonded": "N to 2 Ru; O to 3 Ru"}}, "at_the_top": {"bonds_to_the_slab_Å": {"N1–Ru(s)": [2.0], "O5–Ru(s)": [2.1, 2.11]}, "own_bonds_Å": {"N1–H3": 1.02, "N1–H4": 1.02, "H2–O5": 0.99}, "bader_charge_e": -0.7, "bader_charges_e": {"N1": -1.05, "H2": 0.56, "H3": 0.4, "H4": 0.38, "O5": -0.99}, "work_function_eV": {"the_layer_alone": 5.8, "with_it": 5.33}, "wavenumbers_cm-1": "129i 143 184 280 432 452 484 537 702 739 776 1482 3344 3437 3454", "to_the_nearest_spectators_Å": ["H3–O(l) 2.34", "H4–O(l) 2.36", "O5–O(l) 2.97"], "structure_Å": "N1 0.00 0.00 1.80; H2 -0.56 -2.18 2.16; H3 -0.41 0.75 2.36; H4 0.81 -0.42 2.27; O5 -0.54 -3.02 1.64; Ru(s) -0.52 -0.33 -0.10; Ru(s) -1.79 -2.73 -0.02; Ru(s) 0.75 -2.78 -0.02; O(l) -0.51 2.73 1.11; O(l) 2.21 -1.91 1.11; O(l) -3.22 -1.85 1.13"}}, "run_times": ["a search for a fragment's layers with the learned potential PET-MAD (82 atoms): 707 s on 16 vCPUs (AMD EPYC).", "anneals by molecular dynamics, and relaxations with a learned potential, and not DFT (70 atoms): 83 s on one shared H100.", "relaxations with a learned potential, and not DFT (70 atoms): 1 s on one shared H100.", "rev-vdW-DF2 relaxation of a slab in our DFT code, 4 runs (70 atoms): 28 to 40 s each on 16 vCPUs (AMD EPYC).", "rev-vdW-DF2 single point on a slab in our DFT code, with a search for lower electronic states, 3 runs (70 to 75 atoms): 16 to 328 s each on 16 vCPUs (AMD EPYC).", "a search for a fragment's poses with the learned potential PET-MAD (68 atoms): 71 s on 16 vCPUs (AMD EPYC).", "a search for a step's saddles with the learned potential PET-MAD, 2 runs (69 to 75 atoms): 636 to 984 s each on 16 vCPUs (AMD EPYC).", "a search for a fragment's poses among spectators with the learned potential PET-MAD (74 atoms): 80 s on 16 vCPUs (AMD EPYC).", "rev-vdW-DF2 search for a saddle and its ends in our DFT code, with the learned potential PET-MAD choosing the steps, 2 runs (75 atoms): 353 to 566 s each on 16 vCPUs (AMD EPYC).", "r²SCAN+rVV10 single point on a slab in our DFT code, with a search for lower electronic states, 2 runs (70 to 75 atoms): 106 to 191 s each on 16 vCPUs (AMD EPYC).", "optB88-vdW single point on a slab in our DFT code, with a search for lower electronic states, 2 runs (70 to 75 atoms): 38 to 67 s each on 16 vCPUs (AMD EPYC).", "RPBE single point on a slab in our DFT code, with a search for lower electronic states, 2 runs (70 to 75 atoms): 28 to 50 s each on 16 vCPUs (AMD EPYC).", "rev-vdW-DF2 force constants of an adsorbate by finite differences in our DFT code (75 atoms): 445 s on 16 vCPUs (AMD EPYC)."]}